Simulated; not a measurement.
{"formula": "LiCa2ScSe4", "space_group": "P2/m", "property": "spin–orbit splittings at the band edges", "method": {"name": "r²SCAN with spin–orbit coupling", "program": "dft", "known_error": "In our tests on 11 semiconductors with no atom heavier than tellurium, r²SCAN's split-off energies were typically 5% under the measured ones (in Carrier and Wei, arXiv:cond-mat/0403409), while its gaps are usually too narrow, and its spin splittings have had only one test against measurement (Sakano et al., arXiv:1205.3005)."}, "notes": ["The bands, and so the gap, were made self-consistent with spin–orbit coupling, with no atom moved.", "The crystal has an inversion, which with time reversal keeps every level twofold, so no band's spins are split.", "The remaining notes are on the crystal's structure and ground state.", "The gap in r²SCAN is typically 20 to 30% too narrow, by our tests."], "values": {"r²SCAN_gap_without_the_coupling_eV": 1.27, "r²SCAN_gap_with_the_coupling_eV": 1.14, "valence_top_at": "Γ", "conduction_bottom_at": "Γ", "valence_split_off_energy_eV": 0.4, "valence_spin_splitting_meV": 0, "valence_spin_splitting_coefficient_α_eV_Å": 0, "conduction_spin_splitting_meV": 0, "conduction_spin_splitting_coefficient_α_eV_Å": 0}, "structure": {"cell": {"a": 6.939, "b": 4.046, "c": 6.975, "beta": 108.62}, "sites": [["Li", "1a", 0, 0, 0], ["Ca", "1e", 0.5, 0.5, 0], ["Ca", "1g", 0.5, 0, 0.5], ["Sc", "1f", 0, 0.5, 0.5], ["Se", "2m", 0.2281, 0, 0.7398], ["Se", "2n", 0.2327, 0.5, 0.2539]], "relaxed_in": "r²SCAN", "starting_structure": "a calculated one from the Alexandria database"}, "ground_state": {"method": "r²SCAN", "program": "dft", "energy_above_hull_meV_per_atom": 58, "magnetic_order": "none"}, "notes_on_the_results": {"notes": ["Without the coupling, the valence edge at Γ has three levels within 146 meV. With it, the second pair of levels there lies 83 meV lower than the first, and the third 459 meV lower. That fits one threefold level which the crystal field has split, with a split-off energy of 400 meV, though the levels' orbitals weren't examined.", "Without the coupling, the conduction edge isn't a threefold level that lies clear of the other bands, so it gets no split-off energy."]}, "run_times": {"this_property": ["r²SCAN+SOC single point with band energies (8 atoms, 54 k-points, with a search for the band edges over many further k-points): 15 s on 16 vCPUs (Intel Xeon)."]}}